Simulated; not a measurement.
{"formula": "K3NaTe2", "space_group": "Ibam", "property": "effective masses", "method": {"name": "r²SCAN+rVV10 without spin–orbit coupling or phonons, as the bare bands' conductivity masses, averaged over each edge's carriers at 300 K", "program": "The DFT code and BoltzTraP2 26.3.1", "known_error": "We have no test on bands as narrow as its holes', whose masses depend strongly on the functional, and whose real carriers often hop as small polarons, while in our tests the electrons' masses of 12 semiconductors were 8% off HSE06's."}, "notes": ["A carrier's mass is the harmonic mean over directions.", "The distance to the next band is the least at one k-point, among the states within 0.1 eV of the edge.", "Spin–orbit coupling on its heavy atoms can change the masses markedly.", "Values are capped at 50 mₑ. A heavier mass is only rough, and the interpolation's noise can make it far too light.", "The remaining notes are on the crystal's structure and ground state.", "The gap in r²SCAN+rVV10 is typically 20 to 30% too narrow, by our tests.", "With spin–orbit coupling a gap in r²SCAN+rVV10 is usually too narrow, so it needn't be nearer the real one than the gap without."], "structure": {"cell": {"a": 7.412, "b": 17.098, "c": 7.157}, "sites": [["K", "4a", 0, 0, 0.25], ["K", "8j", 0.2374, 0.3203, 0], ["Na", "4b", 0.5, 0, 0.25], ["Te", "8j", 0.2259, 0.6182, 0]], "relaxed_in": "r²SCAN+rVV10", "starting_structure": "a calculated one from the Alexandria database"}, "values": {"electron_mass_mₑ": 0.27, "electron_masses_by_direction_mₑ": {"along b": 0.26, "along a": 0.27, "along c": 0.28}, "electron_density_of_states_mass_mₑ": 0.26, "effective_density_of_conduction_states_at_300_K_per_cm3": 3.4e+18, "conduction_bottom_at": "Γ", "distance_to_the_next_conduction_band_eV": 0.88, "hole_mass_mₑ": 3.4, "hole_masses_by_direction_mₑ": {"along c": 2.2, "along a": 2.5, "along b": "over 50"}, "hole_density_of_states_mass_mₑ": 12, "effective_density_of_valence_states_at_300_K_per_cm3": 1e+21, "valence_top_at": "Γ", "distance_to_the_next_valence_band_eV": 0.0}, "ground_state": {"method": "r²SCAN+rVV10", "program": "dft", "energy_above_hull_meV_per_atom": 38, "magnetic_order": "none"}, "notes_on_the_results": {"notes": ["Holes, whose edge lies at Γ: 2.24 mₑ along c, 2.46 along a and 60 along b, with a harmonic mean of 3.45. Their density-of-states mass, with all bands and valleys, is 11.9 mₑ. Two bands meet at the edge, to within 5 meV."]}, "run_times": {"this_property": ["r²SCAN+rVV10 single point with band energies, 6 runs (12 atoms, 24 k-points): from 5 s (bands at 26 k-points) to 51 s (bands at 320 k-points) on 16 vCPUs, summing to 2.5 min.", "BoltzTraP2, band interpolation and Boltzmann transport (12 atoms, 9 bands, 502 irreducible k-points): 15 s on 4 vCPUs (AMD EPYC).", "Together these used 41 vCPU-minutes."]}}